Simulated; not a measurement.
{"formula": "Ba2CaMgAl2F14", "space_group": "C2/c", "property": "Seebeck coefficient against doping and temperature", "of": {"carriers": "electrons"}, "method": {"name": "Boltzmann equation at a constant relaxation time, on HSE06's bands with spin–orbit coupling, as our own script fitted them to its levels and r²SCAN's", "program": "The DFT code and BoltzTraP2 26.3.1", "known_error": "In our only tests with gaps over 1 eV in r²SCAN, on three oxides and TiCoSb, whose gaps reach 2.2 eV, it fell short of all 14 measured coefficients, typically by a third. Our checks add no k-points between the lines that a note describes, so a value can occasionally be off by several times what they show, above all where many bands cross near an edge, as in a supercell."}, "notes": ["Each mass is that of one parabolic band with as many electrons and the same conductivity or Seebeck coefficient.", "The values without an axis are for grains of all orientations side by side. In so low a symmetry the axes are the conductivity's principal ones, which are found anew at each doping and temperature.", "While one sign of carrier conducts, the coefficient depends on how the relaxation time changes with energy, and not on its length. The second set of values has scattering in proportion to the density of states, which in doped crystals missed measurements by more, nearly always falling short, and sometimes had the wrong sign.", "The highest power factor is sought among the dopings of 10¹⁷ to 10²¹ per cm³ that give the coefficient the carriers' own sign, and leave the Fermi level within 0.5 eV of the gap.", "Doping only moves the Fermi level in the static crystal's bands, which is crude at 10²¹ per cm³. Phonon drag and polarons are left out, and whether the crystal can be so doped or so heated isn't calculated.", "The remaining notes are on the crystal's structure and ground state.", "The gap of a halide in r²SCAN is typically 25 to 35% too narrow, by our tests."], "caution": "Some of these results are doubtful; see the notes after them.", "values": {"net_doping_per_cm3": [1e+18, 1e+19, 1e+20, 1e+21], "seebeck_coefficient_microvolt_per_K": {"300 K": [-407, -216, -70, null], "600 K": [-497, -301, -126, null], "900 K": [-549, -352, -167, null]}, "seebeck_coefficient_with_scattering_by_density_of_states_microvolt_per_K": {"300 K": [-363, -175, -46, null], "600 K": [-450, -256, -90, null], "900 K": [-501, -304, -124, null]}, "seebeck_coefficient_by_axis_microvolt_per_K": {"best conducting": {"300 K": [-407, -216, -70, null], "600 K": [-498, -302, -127, null], "900 K": [-550, -353, -168, null]}, "second": {"300 K": [-407, -216, -70, null], "600 K": [-497, -301, -126, null], "900 K": [-550, -353, -168, null]}, "third": {"300 K": [-407, -216, -69, null], "600 K": [-496, -300, -125, null], "900 K": [-548, -351, -166, null]}}, "conductivity_over_relaxation_time_1e18_per_ohm_m_s": {"300 K": [0.055, 0.54, 5.3, null], "600 K": [0.053, 0.53, 5.2, null], "900 K": [0.052, 0.52, 5.0, null]}, "conductivity_over_relaxation_time_by_axis_1e18_per_ohm_m_s": {"best conducting": {"300 K": [0.058, 0.58, 5.7, null], "600 K": [0.057, 0.57, 5.6, null], "900 K": [0.056, 0.56, 5.5, null]}, "second": {"300 K": [0.054, 0.54, 5.2, null], "600 K": [0.053, 0.53, 5.1, null], "900 K": [0.051, 0.51, 5.0, null]}, "third": {"300 K": [0.051, 0.51, 4.9, null], "600 K": [0.05, 0.5, 4.8, null], "900 K": [0.048, 0.48, 4.7, null]}}, "fermi_level_above_the_conduction_band_bottom_eV": {"300 K": [-0.06, 0.01, 0.15, null], "600 K": [-0.17, -0.04, 0.13, null], "900 K": [-0.3, -0.12, 0.11, null]}, "conductivity_mass_in_electron_masses": {"300 K": [0.52, 0.52, 0.54, null], "600 K": [0.53, 0.53, 0.55, null], "900 K": [0.54, 0.55, 0.56, null]}, "seebeck_mass_in_electron_masses": {"300 K": [0.51, 0.51, 0.52, null], "600 K": [0.51, 0.51, 0.52, null], "900 K": [0.51, 0.51, 0.52, null]}, "highest_power_factor_over_relaxation_time_1e10_W_per_m_K2_s": {"300 K": 3.0, "600 K": 8.2, "900 K": 14}, "doping_at_that_power_factor_per_cm3": {"300 K": 3e+19, "600 K": 9e+19, "900 K": 1e+20}, "seebeck_coefficient_at_that_power_factor_microvolt_per_K": {"300 K": -132, "600 K": -134, "900 K": -143}, "gap_of_these_bands_eV": 9.75}, "structure": {"cell": {"a": 13.57, "b": 5.198, "c": 14.58, "beta": 92.08}, "sites": [["Ba", "8f", 0.192, 0.4618, 0.1179], ["Ca", "4e", 0, 0.938, 0.25], ["Mg", "4a", 0, 0, 0], ["Al", "8f", 0.116, 0.4949, 0.3785], ["F", "8f", 0.0072, 0.4403, 0.6592], ["F", "8f", 0.0663, 0.0522, 0.1192], ["F", "8f", 0.0783, 0.3124, 0.4765], ["F", "8f", 0.1124, 0.2114, 0.9492], ["F", "8f", 0.1271, 0.218, 0.3063], ["F", "8f", 0.1587, 0.3017, 0.7847], ["F", "8f", 0.2406, 0.459, 0.422]], "relaxed_in": "r²SCAN", "starting_structure": "a measured one from the Crystallography Open Database"}, "ground_state": {"method": "r²SCAN", "program": "dft", "energy_above_hull_meV_per_atom": 0, "magnetic_order": "none"}, "notes_on_the_results": {"notes": ["The bands are r²SCAN's, corrected by a fit to HSE06's own levels at 36 k-points. Near the edges the fit misses a point that is left out of it by about 2 meV, on average.", "The bands have a gap of 9.75 eV, against a gap of 8.43 eV in r²SCAN with spin–orbit coupling.", "The sums count the calculated bands' states within 1.2 eV of the band edges, with BoltzTraP2's limit on the Fermi function's argument (fd._FD_XMAX) set to 60. For the second set, our script finds the mean squared velocity at each energy in bins of 0.005 meV, on up to eight randomly shifted k-meshes.", "BoltzTraP2 interpolated the bands from 538 k-points that symmetry leaves distinct, and misses further points near the edges by about 1 meV. The crystal's lattice planes lie up to 14.6 Å apart, so each k-point near a band edge was put on a line of 16 across the zone, at right angles to those planes. As a check, the sums were repeated with lines of half as many, and with a Fourier series that is smoother from one line to the next, each time with other random shifts. That changes the given tables of Seebeck coefficients and conductivities by 2% or less, with a coefficient's size taken as at least 86 μV/K and at most 500.", "A null Seebeck coefficient at one doping is where the Fermi level would lie over 0.5 eV beyond the gap, which wasn't calculated."]}, "run_times": {"this_property": ["r²SCAN+SOC single point with band energies, 6 runs (40 atoms, 24 k-points): from 27 s (bands at 6 k-points) to 82 s (bands at 31 k-points) on 16 vCPUs (AMD EPYC), summing to 6.5 min.", "Gaussian-process model of a hybrid's correction to the bands, 3 runs: 1 to 2 s each on 4 vCPUs (AMD EPYC), summing to 5 s.", "HSE06+SOC single point with band energies, 5 runs (40 atoms, 12 k-points, bands at 6 k-points, light settings): 6.5 to 7.9 min each on 8 vCPUs (AMD EPYC), summing to 37 min.", "r²SCAN+SOC single point with band energies, 8 runs (40 atoms, 24 k-points): from 1.7 min (bands at 51 k-points) to 8.0 min (bands at 52 k-points) on 16 vCPUs (Intel Xeon), summing to 32 min.", "BoltzTraP2, band interpolation and Boltzmann transport, 3 runs (40 atoms, 38 bands): from 35 s (274 irreducible k-points) to 62 s (538 irreducible k-points) on 4 vCPUs, summing to 2.4 min.", "Together these used 15 vCPU-hours."]}}